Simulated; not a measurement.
{"formula": "Ti2VO6", "space_group": "P4_2/mnm", "property": "Bader charges", "method": {"name": "r²SCAN+U (U = 1.4 eV on Ti and 1 eV on V), with Bader's analysis of the density", "program": "our DFT code", "known_error": "In our tests on over 100 crystals, our DFT code's and VASP's mean charges of an element differed by 0.01 e in the median, and by about 0.3 e at most, in perchlorates, where our DFT code's match a calculation with all the electrons."}, "notes": ["A Bader charge is not an oxidation state: in a salt it's usually smaller, and in an alloy it also counts how the atoms share the space.", "Our own script averages the atoms' charges, and gives any maximum of the density on a bond between two like atoms of a non-metal or metalloid to those atoms.", "The remaining notes are on the crystal's structure and ground state.", "r²SCAN+U can choose the wrong magnetic order, or give one to a crystal that really has none.", "A U can give moments to a compound with one d electron that really has none, as it does the metal SrVO₃, and VO₂, whose ions really pair."], "values": {"mean_charges_e": {"Ti": 2.42, "V": 2.26, "O": -1.18}, "mean_basin_volumes_Å3": {"Ti": 6.8, "V": 6.9, "O": 12.0}}, "structure": {"cell": {"a": 4.549, "c": 8.904}, "sites": [["Ti", "4e", 0, 0, 0.3308], ["V", "2a", 0, 0, 0], ["O", "4f", 0.2968, 0.2968, 0], ["O", "8j", 0.3043, 0.3043, 0.3332]], "relaxed_in": "r²SCAN+U (U = 1.4 eV on Ti and 1 eV on V)", "starting_structure": "a calculated one from the Alexandria database"}, "ground_state": {"method": "r²SCAN+U", "program": "our DFT code", "energy_above_hull_meV_per_atom": 19, "magnetic_order": "antiferromagnetic"}, "run_times": {"this_property": ["Our DFT code, r²SCAN+U single point with Bader charges (36 atoms, 96 k-points, spin-polarised): 81 s on 16 vCPUs (AMD EPYC)."]}}